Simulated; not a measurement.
{"material": "amorphous Hf₅₂Ta₄₈ oxide", "family": "amorphous high-κ oxides", "design": {"base": "Ta", "second": "Hf", "second_percent": 52, "third": null, "third_percent": 0, "fourth": null, "fourth_percent": 0, "nitrogen": 0}, "nominal_atomic_percent": {"Hf": 16.05, "O": 69.14, "Ta": 14.81}, "method": "One cell of this glass, which learned potentials quenched from the melt and DFT then relaxed. One cell's values scatter about the glass's. Springs kept the hot anions from pairing. So fast a quench leaves more disorder than a real glass has, and the composition may really crystallise or unmix. VASP then calculated the cells in r²SCAN+rVV10 at one k-point, without spin. A cell counts as relaxed if no force is over 0.15 eV/Å. A learned potential proposes how the ions follow a strain or a field, and directions in which it slides are pinned. That can leave one cell's modulus a fifth too high. The moduli are Voigt's averages, an upper bound. Neighbours are counted within 1.32 times the cation's usual distance to its three nearest anions, and their means are over the cations. The mean bond length averages each kind of bond's median. The formation energy is from the elements' crystals and molecules, whose runs had their own cutoff and k-meshes, with no correction. The electrons' responses are plain r²SCAN's. The spectrum is of independent electrons on a finer mesh, with the empty bands raised by HSE06's shift. Tauc's line is fitted where α is 30,000 to 200,000 per cm, and no gap is given where it ends well below the cells' lowest transitions. The index is at 633 nm, from ε∞ in a finite field, with that spectrum's dispersion.", "check_against_measurements": {"summary": "Against measurements on dense films and bulk glasses of oxides and oxynitrides, this method's mean error, and its root-mean-square error in a change, were: density 1% low and 5% (45 cases); Young's modulus 18% low and 21% (29 cases); index 1% high and 3% (34 cases); dielectric constant κ 3% low and 37% (76 cases); Tauc gap 13% low and 23% (31 cases, and 1 with no value). Over amorphous materials of all sorts, they were 1% high and 2% for 50 bond lengths, and 1% high and 13% for 53 coordination numbers. No formation energy or thermal conductivity was compared.", "properties": {"density": {"bar": "met", "least_change_taken_as_resolved": "12%"}, "Young's modulus": {"bar": "missed, with an error in a change of 21% (23% among films), against a bar of 11% and 64% for predicting no change", "least_change_taken_as_resolved": "26%"}, "refractive index": {"bar": "missed, with an error in a change of 4.1% among films, against a bar of 3.5% and 19% for predicting no change", "least_change_taken_as_resolved": "7%"}, "dielectric constant κ": {"bar": "missed, with an error in a change of 37% (45% among films), against a bar of 15% and 90% for predicting no change", "least_change_taken_as_resolved": "57%"}, "Tauc gap": {"bar": "missed, with an error in a change of 23%, against a bar of 9% and 39% for predicting no change", "least_change_taken_as_resolved": "26%"}, "mean bond length": {"bar": "missed, with an error in a change of 2.7% among films, against a bar of 2% and 22% for predicting no change", "least_change_taken_as_resolved": "4%"}, "mean coordination number": {"bar": "missed, with an error in a change of 13% (15% among films), against a bar of 10% and 69% for predicting no change", "least_change_taken_as_resolved": "17%"}}}, "atoms_in_the_cell": {"Hf": 16, "O": 67, "Ta": 14}, "density_g_per_cm3": 8.717, "youngs_modulus_gpa": 118.868, "mean_coordination": 6.1, "mean_bond_length_angstrom": 2.048, "formation_energy_ev_per_atom": -3.38, "static_dielectric_constant": 20.136, "refractive_index": 2.129, "tauc_gap_ev": 4.901, "bulk_modulus_gpa": 101.532, "shear_modulus_gpa": 45.548, "electronic_dielectric_constant": 4.374, "hse06_gap_between_levels_at_gamma_ev": 5.046, "failures": [], "structure_from_the_learned_potential": {"cubic_cell_side_angstrom": 10.788, "positions_angstrom": {"Hf": [[2.275, 5.53, 3.316], [1.336, 3.677, 7.295], [5.548, 6.441, 3.21], [9.872, 6.174, 3.429], [2.219, 3.352, 0.248], [7.04, 1.201, 0.494], [7.693, 8.732, 2.267], [4.931, 0.524, 2.9], [10.241, 9.404, 4.479], [9.01, 6.091, 6.67], [4.347, 7.849, 0.755], [3.054, 8.66, 4.067], [4.253, 2.394, 8.586], [5.584, 3.933, 0.948], [7.394, 3.403, 8.53], [0.79, 10.767, 7.47]], "O": [[4.078, 5.297, 4.422], [0.106, 1.859, 7.705], [6.907, 2.134, 4.275], [2.286, 3.011, 8.907], [6.753, 10.637, 2.013], [5.448, 7.058, 9.744], [3.355, 10.611, 4.317], [7.886, 5.383, 8.208], [3.435, 7.26, 2.666], [8.037, 2.288, 6.809], [7.716, 8.014, 0.324], [0.974, 9.235, 6.023], [2.318, 8.12, 0.459], [5.724, 8.26, 2.11], [10.173, 7.365, 5.164], [10.491, 6.977, 7.68], [5.353, 9.016, 7.17], [1.194, 9.005, 3.244], [2.225, 7.126, 4.989], [3.816, 10.03, 1.633], [5.109, 8.031, 4.648], [6.235, 4.474, 2.844], [2.535, 0.754, 6.708], [3.376, 3.304, 6.442], [8.692, 5.168, 4.864], [10.1, 4.163, 6.867], [0.814, 6.46, 2.063], [7.64, 2.903, 1.252], [1.083, 2.732, 5.508], [8.023, 7.831, 8.65], [4.631, 6.337, 7.153], [8.143, 9.217, 4.322], [9.021, 4.592, 2.425], [5.481, 3.891, 7.848], [2.742, 4.168, 1.973], [9.886, 10.721, 2.914], [7.447, 7.288, 6.148], [5.231, 1.407, 6.996], [6.276, 2.021, 9.559], [4.118, 3.64, 10.377], [7.516, 6.885, 3.162], [1.629, 10.301, 9.21], [4.23, 2.136, 4.061], [0.459, 4.286, 0.009], [0.901, 10.2, 0.952], [10.302, 2.315, 1.393], [5.266, 1.897, 1.432], [0.598, 5.091, 4.153], [9.717, 8.121, 2.509], [3.901, 0.858, 9.804], [10.175, 0.396, 5.668], [9.897, 9.877, 8.229], [2.084, 1.456, 0.786], [8.343, 10.63, 10.512], [6.393, 4.47, 5.406], [2.581, 8.033, 7.836], [5.888, 10.586, 4.632], [7.457, 10.34, 6.605], [10.364, 8.239, 10.602], [4.123, 9.098, 9.859], [1.501, 1.367, 3.532], [9.331, 2.685, 4.26], [6.655, 4.659, 10.217], [4.996, 5.922, 1.265], [8.908, 3.042, 9.765], [8.921, 5.712, 0.005], [1.873, 5.547, 7.053]], "Ta": [[9.917, 2.29, 5.973], [7.734, 3.815, 3.867], [4.739, 4.725, 6.176], [6.626, 1.076, 5.894], [7.417, 6.459, 9.913], [6.658, 8.838, 5.591], [1.245, 7.305, 6.674], [4.432, 7.927, 8.267], [9.023, 9.123, 9.628], [2.727, 1.602, 5.026], [2.763, 10.481, 10.666], [0.446, 0.909, 2.096], [9.471, 3.923, 0.545], [0.662, 8.242, 1.372]]}}, "structure_relaxed_by_dft": {"cubic_cell_side_angstrom": 10.717, "positions_angstrom": {"Hf": [[2.356, 5.572, 3.316], [1.258, 3.713, 7.222], [5.683, 6.443, 3.189], [9.83, 6.215, 3.42], [2.011, 3.3, 0.21], [7.257, 1.333, 0.438], [7.713, 8.852, 2.145], [5.094, 0.745, 2.814], [10.184, 9.436, 4.428], [8.832, 5.957, 6.667], [4.473, 7.845, 0.742], [3.206, 8.789, 3.827], [3.968, 2.199, 8.394], [5.057, 4.034, 0.966], [7.183, 3.221, 8.544], [0.658, 10.703, 7.526]], "O": [[4.117, 5.247, 4.368], [10.623, 1.843, 7.749], [6.785, 2.026, 4.041], [2.054, 2.982, 8.876], [6.797, 10.71, 1.944], [5.248, 6.9, 9.592], [3.231, 10.406, 4.934], [7.696, 5.208, 8.185], [3.59, 7.133, 2.529], [7.857, 2.287, 6.728], [7.556, 7.853, 0.304], [0.87, 9.25, 6.07], [2.417, 8.27, 0.54], [5.766, 8.361, 2.155], [10.192, 7.398, 5.067], [10.372, 6.882, 7.516], [5.307, 8.981, 7.075], [1.241, 9.086, 3.191], [2.265, 7.233, 4.773], [3.784, 10.04, 1.995], [5.106, 7.948, 4.587], [6.215, 4.43, 2.749], [2.464, 1.008, 7.127], [3.263, 3.338, 6.371], [8.628, 5.128, 4.739], [9.972, 4.139, 6.813], [0.885, 6.474, 2.057], [8.075, 2.683, 1.702], [1.017, 2.582, 5.547], [7.898, 7.591, 8.621], [4.673, 6.305, 7.069], [8.1, 9.218, 4.246], [9.129, 4.651, 2.364], [5.337, 3.692, 7.798], [3.013, 4.331, 1.724], [9.815, 0.093, 2.878], [7.411, 7.246, 6.046], [4.947, 1.382, 6.653], [6.263, 1.692, 9.399], [3.929, 3.463, 10.172], [7.607, 6.915, 3.078], [1.559, 10.185, 9.222], [4.102, 2.096, 4.009], [0.375, 4.391, 10.483], [0.802, 10.195, 0.926], [0.119, 2.63, 1.458], [5.468, 2.07, 1.34], [0.674, 5.086, 4.135], [9.706, 8.186, 2.46], [3.834, 0.776, 9.717], [9.993, 0.372, 5.689], [9.703, 9.798, 8.255], [2.248, 1.394, 0.883], [8.365, 10.337, 10.706], [6.383, 4.327, 5.373], [2.51, 8.0, 7.698], [5.781, 10.478, 4.508], [7.342, 10.343, 6.517], [10.345, 8.04, 10.493], [4.168, 9.07, 9.809], [1.608, 1.176, 3.676], [9.286, 2.611, 4.231], [6.45, 4.374, 10.214], [5.4, 6.069, 1.137], [8.638, 2.71, 9.972], [8.707, 5.531, 10.71], [1.875, 5.551, 6.894]], "Ta": [[9.765, 2.249, 5.998], [7.775, 3.692, 3.615], [4.747, 4.67, 6.137], [6.506, 1.116, 5.744], [7.153, 6.247, 9.898], [6.606, 8.809, 5.52], [1.18, 7.278, 6.448], [4.33, 7.902, 8.148], [8.91, 8.88, 9.617], [2.78, 1.525, 5.232], [2.705, 10.356, 10.643], [0.587, 0.957, 2.18], [9.447, 3.872, 0.584], [0.671, 8.236, 1.363]]}}, "run_times": ["melt and quench on the learned potential PET-MAD-S 1.6, 6 runs (97 to 104 atoms): 7,103 to 10,073 s each on 4 vCPUs (AMD EPYC).", "r²SCAN+rVV10 relaxation in VASP, 6 runs (97 to 104 atoms): 441 to 1,561 s each on 16 vCPUs (AMD EPYC, Intel Xeon).", "r²SCAN response to a field in VASP, 4 runs (97 to 104 atoms): 885 to 1,838 s each on 16 vCPUs (AMD EPYC, Intel Xeon).", "r²SCAN+rVV10 force constants in VASP, 4 runs (97 to 104 atoms): 678 to 905 s each on 16 vCPUs (AMD EPYC).", "r²SCAN+rVV10 elastic constants in VASP, 6 runs (97 to 104 atoms): 747 to 1,213 s each on 16 vCPUs (AMD EPYC, Intel Xeon).", "HSE06 levels in VASP, 4 runs (97 to 104 atoms): 190 to 305 s each on 16 vCPUs (Intel Xeon).", "r²SCAN optical spectrum in VASP, 4 runs (97 to 104 atoms): 444 to 623 s each on 16 vCPUs (Intel Xeon)."]}